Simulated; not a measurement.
{"formula": "AgCu4F8", "space_group": "C2/m", "property": "magnetic ground state among collinear orders", "method": {"name": "r²SCAN+U (U = 3 eV on Cu)", "program": "dft", "known_error": "It can choose the wrong order, or give one to a crystal that really has none, and on three antiferromagnets of divalent Cu in our tests, r²SCAN with a U made the strongest coupling 1.3 to 1.9 times the measured one. Its competing phases and elements may have used one too. Put on one zero, their energies agreed within 0.13 meV per atom in nine of ten, but about one magnetic run in fifty ended in another state."}, "notes": ["The moments are spins alone, and a site's is that within a sphere whose radius is about 0.4 of its atom's shortest bond.", "A label such as Cu1 counts that element's sites, in the structure's order."], "caution": "Some of these results are doubtful; see the notes after them.", "values": {"magnetic_order": "ferromagnetic", "kind_of_order_is_decided_in_this_method": false, "net_moment_μB_per_formula_unit": 3.0, "magnetisation_T": 0.18, "site_moments_μB": {"Cu1": 0.67, "Cu2": 0.55, "F1": 0.07, "F2": 0.08, "F3": 0.06}, "spin_polarisation_at_fermi_level_percent": -100, "whole_band_gap_of_the_insulating_spin_eV": 2.97, "list_of_orders": [{"order": "parallel spins", "energy_meV_per_magnetic_atom": 0}, {"order": "spins opposed in none of the Cu1–Cu1 pairs at 2.95 Å, none of the Cu2–Cu2 pairs at 2.99 Å, none of the Cu1–Cu2 pairs at 3.20 Å and all of the Cu2–Cu2 pairs at 5.19 Å", "energy_meV_per_magnetic_atom": 1.9}, {"order": "spins opposed in none of the Cu1–Cu1 pairs at 2.95 Å, none of the Cu2–Cu2 pairs at 2.99 Å, all of the Cu1–Cu2 pairs at 3.20 Å and none of the Cu2–Cu2 pairs at 5.19 Å", "energy_meV_per_magnetic_atom": 3.8}, {"order": "spins opposed in all of the Cu1–Cu1 pairs at 2.95 Å, half of the Cu2–Cu2 pairs at 2.99 Å, half of the Cu1–Cu2 pairs at 3.20 Å and all of the Cu2–Cu2 pairs at 5.19 Å", "energy_meV_per_magnetic_atom": 5.1}]}, "structure": {"cell": {"a": 11.101, "b": 5.937, "c": 7.5, "beta": 129.83}, "sites": [["Ag", "2a", 0, 0, 0], ["Cu", "4h", 0, 0.2519, 0.5], ["Cu", "4i", 0.2695, 0, 0.0077], ["F", "4i", 0.0116, 0, 0.3414], ["F", "4i", 0.4857, 0, 0.6576], ["F", "8j", 0.2332, 0.2408, 0.1577]], "relaxed_in": "r²SCAN+U (U = 3 eV on Cu)", "starting_structure": "a calculated one from the Alexandria database"}, "ground_state": {"method": "r²SCAN+U", "program": "dft", "energy_above_hull_meV_per_atom": 146}, "notes_on_the_results": {"notes": ["By their coarse meshes of k-points, the list's energies can be several meV off.", "The polarisation is averaged over about 0.1 eV, and is negative since it favours the minority spin.", "The magnetic order is undecided, since the lowest states are too close to rank with confidence. One of them has opposed spins and no net moment, and the values are for another.", "This is the lowest state found from 13 collinear starts. The list's distances and energies, per Cu, are from rougher runs with fewer k-points, on the structure relaxed from parallel spins. With the full k-points, and relaxed only where that promised a gain, the best other state lies 1.9 meV per Cu higher. The list leaves out further states, from +6.0 up.", "The electrons with a U may settle in several states, and this is the lowest that a search found in this cell.", "The ground state's Fermi level lies less than 0.1 eV above a gap of about 1.8 eV, with 1 electron between them for every 13 atoms. It is a half-metal, with its gap in the majority spin.", "The crystal comes out as a metal with its U, which suits insulators: a U favours moments, and an order of charges or orbitals that would open a gap can be missed."]}}